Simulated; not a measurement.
{"formula": "C16H13F6N5O", "space_group": "P1", "property": "Bader charges", "method": {"name": "r²SCAN+rVV10, with Bader's analysis of the density", "program": "our DFT code", "known_error": "In our tests on over 100 crystals, our DFT code's and VASP's mean charges of an element differed by 0.01 e in the median, and by about 0.3 e at most, in perchlorates, where our DFT code's match a calculation with all the electrons."}, "notes": ["Sites are numbered by element in the order of the structure's list, and are given only where an element's atoms differ by 0.05 e or more.", "A Bader charge is not an oxidation state: in a salt it's usually smaller, and in an alloy it also counts how the atoms share the space.", "Our own script averages the atoms' charges, and gives any maximum of the density on a bond between two like atoms of a non-metal or metalloid to those atoms.", "The remaining notes are on the crystal's structure and ground state.", "In a crystal of molecules, the gap in r²SCAN+rVV10 was typically 35 to 45% narrower than by G₀W₀ in our tests."], "structure": {"cell": {"a": 4.562, "b": 5.583, "c": 15.084, "alpha": 97.84, "beta": 90.84, "gamma": 91.79}, "sites": [["C", "1a", 0, 0, 0], ["C", "1a", -0.0058, 0.3372, 0.1583], ["C", "1a", 0.0325, 0.9819, 0.3582], ["C", "1a", 0.0827, 0.2904, 0.4861], ["C", "1a", 0.1182, 0.2407, 0.8373], ["C", "1a", 0.161, 0.0691, 0.4403], ["C", "1a", 0.1634, 0.3977, 0.0787], ["C", "1a", 0.2979, 0.2798, 0.9237], ["C", "1a", 0.6919, 0.0291, 0.2283], ["C", "1a", 0.7528, 0.3351, 0.3673], ["C", "1a", 0.7808, 0.9297, 0.6735], ["C", "1a", 0.7798, 0.8826, 0.7685], ["C", "1a", 0.8228, 0.1145, 0.3194], ["C", "1a", 0.8774, 0.9113, 0.9089], ["C", "1a", 0.8758, 0.4265, 0.4498], ["C", "1a", 0.9063, 0.0704, 0.1546], ["H", "1a", 0.0987, 0.8086, 0.3243], ["H", "1a", 0.1028, 0.9661, 0.1636], ["H", "1a", 0.1264, 0.4038, 0.2179], ["H", "1a", 0.1857, 0.8863, 0.0129], ["H", "1a", 0.2605, 0.2275, 0.7795], ["H", "1a", 0.399, 0.4605, 0.9335], ["H", "1a", 0.4728, 0.1499, 0.9208], ["H", "1a", 0.4934, 0.1269, 0.2185], ["H", "1a", 0.6296, 0.8367, 0.2223], ["H", "1a", 0.6814, 0.8238, 0.0611], ["H", "1a", 0.813, 0.5989, 0.4846], ["H", "1a", 0.7945, 0.4424, 0.1601], ["H", "1a", 0.9679, 0.3869, 0.8334], ["O", "1a", 0.3235, 0.5816, 0.0845], ["N", "1a", 0.1184, 0.248, 0.0004], ["N", "1a", 0.6274, 0.709, 0.7988], ["N", "1a", 0.6909, 0.7278, 0.8887], ["N", "1a", 0.7741, 0.9938, 0.066], ["N", "1a", 0.9423, 0.0154, 0.8353], ["F", "1a", 0.0549, 0.9277, 0.6416], ["F", "1a", 0.2111, 0.3717, 0.565], ["F", "1a", 0.3644, 0.9417, 0.4764], ["F", "1a", 0.554, 0.472, 0.3314], ["F", "1a", 0.6185, 0.7624, 0.6222], ["F", "1a", 0.6759, 0.1488, 0.6655]], "relaxed_in": "r²SCAN+rVV10", "starting_structure": "a measured one from the Crystallography Open Database"}, "values": {"mean_charges_e": {"C": 0.57, "H": 0.1, "O": -1.26, "N": -1.03, "F": -0.67}, "charges_of_unlike_sites_e": {"C1": 0.73, "C2": -0.02, "C3": 0.01, "C4": 0.59, "C5": 0.32, "C6": 0.56, "C7": 1.49, "C8": 0.34, "C9": 0.03, "C10": 0.47, "C11": 1.94, "C12": 1.09, "C13": 0.05, "C14": 1.07, "C15": 0.06, "C16": 0.38, "H1": 0.08, "H2": 0.02, "H3": 0.05, "H4": 0.1, "H5": 0.09, "H6": 0.16, "H7": 0.04, "H8": 0.03, "H9": 0.04, "H10": 0.43, "H11": 0.13, "H12": 0.06, "H13": 0.09, "N1": -1.24, "N2": -0.71, "N3": -0.77, "N4": -1.09, "N5": -1.33}, "mean_basin_volumes_Å3": {"C": 7.7, "H": 5.7, "O": 17.2, "N": 13.3, "F": 15.6}}, "ground_state": {"method": "r²SCAN+rVV10", "program": "our DFT code", "energy_above_hull_meV_per_atom": 314, "magnetic_order": "none"}, "run_times": {"this_property": ["Our DFT code, r²SCAN+rVV10 single point with Bader charges (41 atoms, 112 k-points): 37 s on 16 vCPUs (AMD EPYC)."]}}